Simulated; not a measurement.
{"formula": "Ni2Pt7", "space_group": "P-31m", "property": "orbital make-up of the electronic states", "method": {"name": "r²SCAN, with Löwdin's projections of the states", "program": "our DFT code", "known_error": "In our tests on 61 crystals, our DFT code and VASP agreed within 0.05 eV on a centre and 1 point on a share nine times in ten, but another choice of orbitals often changes a share by 10 to 60% of itself, and typically moves a centre by 0.1 eV, or by 0.3 for an early metal's d and 0.7 for a metal's p."}, "notes": ["Our DFT code projects the states on free atoms' orbitals, made orthogonal by Löwdin's method, and our own script averages over energy, so counts and shares are approximate.", "A shell's centre is the mean energy of the middle 80% of its filled states, over all its element's atoms, and its marks are the means around their 10% and 90% points. Its count includes its share of the bonds, so a formally empty shell has one too.", "Energies are from the Fermi level, and states are counted down to −12 eV. A shell may have gaps between its marks, so its centre is a mean and needn't be a level. Weight in a distant band can pull a mark far out, and the centre too.", "Densities of states are of both spins, and are converged to about 5%, except beside narrow peaks and in dips. Those at the Fermi level are averaged over about 0.1 eV, so beside a steep edge they take in its tail.", "The rest of the states lies in shells that aren't named, such as most elements' outer s, or in no orbital, as between the atoms. Most metals' empty p shells aren't projected on, so their neighbours' counts and shares take in part of that weight.", "These states are calculated without spin–orbit coupling, which would split Pt 5d.", "The remaining notes are on the crystal's structure and ground state.", "r²SCAN can give a metal moments that are too large, or that the real one lacks, and can choose the wrong order."], "structure": {"cell": {"a": 4.765, "c": 6.664}, "sites": [["Ni", "2c", "1/3", "2/3", 0], ["Pt", "1a", 0, 0, 0], ["Pt", "6k", 0.3385, 0, 0.3215]], "relaxed_in": "r²SCAN", "starting_structure": "a calculated one from the Alexandria database"}, "values": {"filled_shells": {"Ni 3d": {"electrons_per_atom": 8.6, "centre_eV": -2.68, "lower_mark_eV": -4.8, "upper_mark_eV": -1.0}, "Pt 5d": {"electrons_per_atom": 9.0, "centre_eV": -3.55, "lower_mark_eV": -6.2, "upper_mark_eV": -0.9}}, "states_at_the_fermi_level_per_eV_per_atom": 0.65, "mean_states_per_eV_per_atom_in_ranges_from_the_fermi_level": {"−1.5 to 0 eV": 1.19, "−0.3 to 0 eV": 0.68, "0 to 0.3 eV": 0.9, "0 to 1.5 eV": 0.62}, "shares_at_the_fermi_level_percent": {"Pt 5d": 81, "Ni 3d": 9, "the rest": 10}, "states_at_the_fermi_level_per_eV_per_atom_of_its_element": {"Ni 3d": 0.27, "Pt 5d": 0.68}}, "ground_state": {"method": "r²SCAN", "program": "our DFT code", "energy_above_hull_meV_per_atom": 0, "magnetic_order": "antiferromagnetic"}, "notes_on_the_results": {"notes": ["Within 1.5 eV of the Fermi level the density of states, per eV and atom and averaged over about 0.1 eV, is highest (1.66) at −1.15 eV. Within 1.5 eV of the Fermi level it is lowest (0.30) at +1.35 eV."]}, "run_times": {"this_property": ["Our DFT code, r²SCAN single point with density of states (18 atoms, 243 k-points, 1,280-point k-mesh for the density of states, spin-polarised): 95 s on 16 vCPUs (AMD EPYC)."]}}